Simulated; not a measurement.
{"formula": "SiSe2", "space_group": "Ibam", "property": "the gap in a hybrid that is tuned to an exact condition in this crystal", "method": {"name": "an optimally tuned hybrid, starting from the crystal as relaxed in r²SCAN+rVV10", "program": "Our DFT code; Quantum ESPRESSO 7.5 and the patched development version 8.0dev_s227 for the tuning; Wannier90 4.0.3", "run_in": "an optimally tuned hybrid with spin–orbit coupling", "in_general": "It is a PBE-based variant of Wing et al.'s hybrid (arXiv:2012.03278). Exact exchange has a share 1/ε∞ at long range. At short range it is tuned until removing an electron from a valence Wannier function costs its level's depth. Elements beyond Ni bring spin–orbit coupling. On 16 simple solids' measured cells, ours missed measured gaps by 0.13 eV on average, 0.4 at worst, allowing for omitted zero-point motion. Quantum ESPRESSO gives the energies, Wannier90 the function, pydefect the images' term and our DFT code the bands. Our own scripts find the share and the function's level and spread, and take spin–orbit coupling and off-mesh edges from a simpler hybrid.", "caveats": ["With r²SCAN's permittivity in place of a hybrid's, this version's gaps lay 0.1 eV under the published method's on average in 16 solids, and 0.3 eV under at most."]}, "notes": ["The crystal as relaxed in r²SCAN+rVV10 was calculated, with no atom moved, in a hybrid based on PBE whose share of exact exchange changes smoothly with the distance between electrons, from one value to another, and is half-way at 1.3 Å. That distance, set by a range parameter of 0.2 per bohr, is held fixed. Quantum ESPRESSO and Wannier90 tuned the share, and our DFT code gave the bands."], "caution": "Some of these results are doubtful; see the notes after them.", "structure": {"cell": {"a": 5.999, "b": 9.57, "c": 5.849}, "sites": [["Si", "4a", 0, 0, 0.25], ["Se", "8j", 0.2146, 0.1244, 0]], "relaxed_in": "r²SCAN+rVV10", "starting_structure": "a measured one from the Crystallography Open Database"}, "values": {"band_gap_by_the_optimally_tuned_hybrid_in_eV": 3.43, "excess_of_the_least_direct_gap_over_the_band_gap_by_the_optimally_tuned_hybrid_in_eV": 0.23, "tuned_share_of_exact_exchange_at_short_range_in_%": 36.4, "spread_of_the_Wannier_function_that_it's_tuned_on_in_Å²": 2.17}, "notes_on_the_results": {"notes": ["At long range the share is 20.8%, the inverse of the electronic permittivity, which by perturbation theory in r²SCAN is 4.82, the mean of the principal values 4.03, 4.36 and 6.07. One share is a rough description of screening that differs so much by direction.", "The share at short range was tuned on a Wannier function of the topmost isolated valence bands (5 per formula unit). Of the functions nearest to Se, which make up 96% of the levels near the valence top, it had the highest mean level in a first trial. Its centre is at Se, and its spread is 2.17 Å².", "In exact theory, taking an electron out of the highest filled level costs just that level's depth. A solid's bands are too spread out to show whether a hybrid obeys this, so it is asked of the function. In a cell of 30 atoms, with 0.46 eV added for the hole's periodic images, taking the electron out cost 0.16 eV more than the depth at a share of 28%, and 0.03 eV more than the depth at a share of 35%. A straight line through those gives the tuned share, 36.4%. An error of a tenth in the images' term would move that by 2.4 points.", "Band gap in the tuned hybrid, with spin–orbit coupling: 3.43 eV, indirect, from a point near k = (0.6, 0, 0) to the zone-boundary point k = (0, 1, 0). The least direct gap is 3.67 eV, at the zone-boundary point k = (0, 1, 0). Without the coupling the band gap is the same. Here k is in the reciprocal axes of the conventional cell."]}, "run_times": {"this_calculation": ["Our DFT code, r²SCAN DFPT permittivity and Born charges with their ground state (6 atoms, 5×5×5 k-mesh, 5×5×5 k-mesh for the density and further k-points of its own for the field's response): 10 s on 16 vCPUs (AMD EPYC).", "pydefect, image-charge correction: 2 s on 4 vCPUs (Intel Xeon).", "Our DFT code, PBE-based global hybrid single point with band energies (6 atoms, 4×4×4 k-mesh, bands at 2 k-points): 26 s on 16 vCPUs (AMD EPYC).", "Our DFT code, range-separated hybrid single point (6 atoms, 4×4×4 k-mesh): 14 s on 16 vCPUs (AMD EPYC).", "Our DFT code, r²SCAN+SOC single point with band energies (6 atoms, 32 k-points, with a search for the band edges over many further k-points): 8 s on 16 vCPUs (AMD EPYC).", "Our DFT code, PBE-based global hybrid+SOC single point with band energies (6 atoms, 4×4×4 k-mesh, bands at 1 k-point): 2.9 min on 16 vCPUs (AMD EPYC)."]}}